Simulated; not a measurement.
{"formula": "TlP5", "space_group": "Pmc2_1", "property": "band gap under pressure", "method": {"name": "r²SCAN, from cells of slightly less and more volume with the shape and atoms relaxed, at 0 K", "program": "dft", "known_error": "In our tests of r²SCAN on nine mostly stiff crystals without moments, the gap's dE/d ln V was on average 1.0 eV from the measured one and its dE/dP 7 meV per GPa, though a soft crystal's error per GPa can be many times that."}, "notes": ["The slopes leave out spin–orbit coupling, which can change them.", "The remaining notes are on the crystal's structure and ground state.", "The gap in r²SCAN is typically 20 to 30% too narrow, by our tests."], "caution": "Some of these results are doubtful; see the notes after them.", "structure": {"cell": {"a": 6.507, "b": 7.106, "c": 12.334}, "sites": [["Tl", "2a", 0, 0.0247, 0], ["Tl", "2b", 0.5, 0.2223, 0.3412], ["P", "2a", 0, 0.3483, 0.8313], ["P", "2a", 0, 0.3521, 0.2992], ["P", "2a", 0, 0.3877, 0.1266], ["P", "2b", 0.5, 0.1805, 0.9817], ["P", "2b", 0.5, 0.352, 0.834], ["P", "2b", 0.5, 0.3851, 0.1125], ["P", "4c", 0.2499, 0.2248, 0.7329], ["P", "4c", 0.2466, 0.4107, 0.5833]], "relaxed_in": "r²SCAN", "starting_structure": "a measured one from the Crystallography Open Database"}, "values": {"gap_slope_with_pressure_meV_per_GPa": -112, "gap_slope_with_log_volume_eV": 2.18, "least_direct_gap_slope_with_log_volume_eV": -0.17, "hydrostatic_bulk_modulus_GPa": 19.4}, "ground_state": {"method": "r²SCAN", "program": "dft", "energy_above_hull_meV_per_atom": 0, "band_gap_eV": 1.4, "band_gap_with_spin_orbit_eV": 1.35, "magnetic_order": "none"}, "notes_on_the_results": {"notes": ["With 2% less and more volume (steps of 0.02 in ln V), and the shape and atoms relaxed, the pressure changes by +0.43 and −0.35 GPa, which is a bulk modulus of 19.4 GPa. Each 1% of volume changes a by 0.10%, b by 0.64% and c by 0.26%.", "The r²SCAN gap changes by −44 meV when squeezed and by +43 meV when stretched, so dE/d ln V is 2.18 eV and dE/dP is −112.0 meV per GPa.", "The least direct gap changes by +6 meV when squeezed and by 0 meV when stretched, so its dE/d ln V is −0.17 eV and its dE/dP is 8.8 meV per GPa. The two sides differ, so that slope is rough.", "A slope of under 1 eV in the volume is within the method's error, so even its sign is unsure.", "The remaining notes are on the crystal's structure and ground state.", "Its volume ends 5% larger than in the measured structure from which it began, which is beyond the usual error."]}, "run_times": {"this_property": ["r²SCAN relaxation in a fixed cell, 6 runs (24 atoms, 72 k-points): from 30 s (3 steps) to 68 s (7 steps) on 16 vCPUs (AMD EPYC), summing to 4.7 min.", "r²SCAN single point with band energies, 3 runs (24 atoms, 18 k-points, bands at 36 k-points): 17 to 21 s each on 16 vCPUs (AMD EPYC), summing to 59 s.", "Together these used 90 vCPU-minutes."]}}